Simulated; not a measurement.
{"formula": "NaVWO6", "space_group": "Cm", "property": "refractive index and optical absorption", "method": {"name": "r²SCAN by independent particles, moved to HSE06's gap, without excitons, local fields, phonons or spin–orbit coupling", "program": "dft", "known_error": "In our tests on 54 crystals with direct gaps over 1.2 eV, it missed the refractive index measured below the gap by 3% on average, while Abbe numbers were about a quarter too high, and absorption near the edge was often only half the measured."}, "notes": ["If p, d or f levels of W form a band edge, spin–orbit coupling mixes them, which can brighten a weak or forbidden transition, though not one that parity forbids.", "The onsets share the error of HSE06's gap. In our tests on 35 oxides of early transition metals to which it gave over 4 eV, HSE06's gap was always wider than the measured one, mostly an edge of absorption, by 1.0 eV on average.", "Coordinates of k are in the reciprocal axes of the conventional cell.", "The remaining notes are on the crystal's structure and ground state.", "In a chromate or an alkali metal's vanadate, the gap in r²SCAN can be too wide, as four were by 15 to 23% in our tests."], "structure": {"cell": {"a": 9.437, "b": 3.667, "c": 7.224, "beta": 112.26}, "sites": [["Na", "2a", 0, 0, 0], ["V", "2a", 0.1894, 0, 0.6539], ["W", "2a", 0.8241, 0, 0.3832], ["O", "2a", 0.0248, 0, 0.6902], ["O", "2a", 0.3166, 0, 0.4574], ["O", "2a", 0.3223, 0, 0.8743], ["O", "2a", 0.674, 0, 0.1527], ["O", "2a", 0.703, 0, 0.5775], ["O", "2a", 0.984, 0, 0.3159]], "relaxed_in": "r²SCAN", "starting_structure": "a calculated one from the Alexandria database"}, "values": {"refractive_index_at_long_wavelengths": 2.03, "electronic_permittivity": 4.14, "refractive_index_at_589_nm": 2.09, "refractive_index_at_589_nm_by_polarisation": {"along b": 2.0, "along c": 2.02, "perpendicular to the bc plane": 2.24}, "birefringence_at_long_wavelengths": 0.223, "birefringence_at_589_nm": 0.239, "abbe_number": 25, "onset_of_direct_absorption_at_1_per_μm_eV": 4.5, "onset_above_band_gap_eV": 0.01, "onset_of_direct_absorption_at_10_per_μm_eV": 5.07, "direct_absorption_at_589_nm_per_μm": 0, "efficiency_of_an_ideal_solar_cell_0.5_μm_thick_by_direct_absorption_percent": 0.0}, "ground_state": {"method": "r²SCAN", "program": "dft", "energy_above_hull_meV_per_atom": 14, "magnetic_order": "none"}, "notes_on_the_results": {"notes": ["Every transition is moved up by 1.24 eV, which makes the least direct gap 4.50 eV, as in HSE06. That is also its band gap, to within 0.02 eV.", "The transition across r²SCAN's least direct gap, at the zone-boundary point k = (0.5, 0.5, −0.5), is weak: its Kane energy 2|p|²/m is 0.12 eV, as a mean over polarisations. No transition at that point up to 3.0 eV higher has a mean Kane energy of 1 eV.", "The polarisations' onsets lie close together: their spread, from where one reaches 1 per μm to where all do, is 0.05 eV.", "Up to 12 eV, the mean ε₂, smoothed by 0.1 eV, has 6 peaks, of which the lowest in energy and the most prominent are 0.66 at 4.7 eV, 4.9 at 5.4 eV, 6.2 at 6.7 eV and 6.2 at 7.4 eV."]}, "run_times": {"this_property": ["HSE06 single point with band energies (9 atoms, 50 k-points, bands at 6 k-points): 7 s on 16 vCPUs (AMD EPYC).", "r²SCAN single point with independent-particle optics (9 atoms, 144 k-points, 72-point k-mesh for the optics, 73 bands, k·p interpolation between the k-points): 24 s on 4 vCPUs (AMD EPYC).", "r²SCAN single point with independent-particle optics (9 atoms, 144 k-points, 1 k-point for the optics, 25 empty bands): 16 s on 4 vCPUs (AMD EPYC).", "Together these used 4.5 vCPU-minutes."]}}